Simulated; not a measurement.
{"formula": "Rb3H6TeO6Cl3", "space_group": "R-3c", "property": "surface energy and band edges", "of": {"face": "(1 0 -1 1)", "terminations": ["Cl, with RbH at 1.76 Å, RbCl at 2.15 Å, O at 2.39 Å, Rb (out of RbH) at 2.52 Å and H at 3.42 Å beneath it as cut", "H (out of RbH), with O at 0.64 Å, H at 1.67 Å, O at 1.79 Å, H at 1.88 Å, Cl at 2.30 Å, TeO2 at 2.42 Å and H at 2.96 Å beneath it as cut"]}, "method": {"name": "r²SCAN on a slab", "program": "dft"}, "notes": ["The cut isn't flat, but goes round some atoms.", "The cut breaks 7.5 Rb–Cl (3.22 to 3.87 Å) and 3.7 Rb–O (3.01 Å) bonds per nm², besides 6.2 H–Cl (2.15 Å) and 3.7 Rb–O (3.54 Å) contacts, for the two new faces together.", "The slab's two sides differ, so its energy and stress are their means, and any pair of numbers is in the order of the terminations.", "The slab is bare and stoichiometric. A learned potential (PET-OMat) chose its cut and starting positions, from which r²SCAN relaxed it, with its middle held.", "The values leave out spin–orbit coupling.", "The remaining notes are on the crystal's structure and ground state.", "The gap in r²SCAN is typically 20 to 30% too narrow, by our tests."], "caution": "Some of these results are doubtful; see the notes after them.", "structure": {"cell": {"a": 14.614, "c": 10.533}, "sites": [["Rb", "18e", 0.4539, 0, 0.25], ["H", "36f", 0.0599, 0.1459, 0.3469], ["Te", "6b", 0, 0, 0], ["Cl", "18e", 0.2349, 0, 0.25], ["O", "36f", 0.022, 0.1197, 0.8995]], "relaxed_in": "r²SCAN", "starting_structure": "a calculated one from the Materials Project", "slab": {"atoms": 76, "thickness_A": 16.2, "surface_cell": {"a": 9.14, "b": 9.14, "gamma": 106.2}}}, "values": {"mean_surface_energy_J_per_m2": null, "ionisation_energy_eV": null, "electron_affinity_eV": null}, "ground_state": {"method": "r²SCAN", "program": "dft", "energy_above_hull_meV_per_atom": 0, "magnetic_order": "none"}, "notes_on_the_results": {"notes": ["More than 3.5 Å below the face, neighbouring atoms move 0.9 Å against each other as the slab relaxes, so it may no longer be a piece of this crystal. So its figures are unreliable, and none is given as a value."], "on_the_method": {"known_error": "None applies, since it gives no value."}}, "run_times": {"this_property": ["The learned potential PET-OMat, first guess at the structure, which DFT may not use (38 atoms): 18 s on 4 vCPUs (AMD EPYC).", "The learned potential PET-OMat, screening and relaxations of candidate slabs, 5 runs: from 3.7 min (at most 128 atoms, 1 face) to 16 min (at most 200 atoms, 6 faces) on 16 vCPUs (AMD EPYC), summing to 39 min.", "r²SCAN relaxation in a fixed cell, 5 runs (4 k-points, cell with vacuum): from 39 s (76 atoms, 7 steps) to 4.5 min (114 atoms, 23 steps) on 16 vCPUs (AMD EPYC), summing to 9.5 min.", "r²SCAN single point, 9 runs (cell with vacuum): from 19 s (76 atoms, 6 k-points) to 76 s (152 atoms, 4 k-points) on 16 vCPUs (AMD EPYC), summing to 6.9 min.", "r²SCAN single point, 3 runs (38 atoms): from 18 s (3×3×3 k-mesh) to 24 s (20 k-points) on 4 vCPUs (AMD EPYC), summing to 66 s.", "r²SCAN single point with band energies, 2 runs (bands at 14 k-points, cell with vacuum): 64 s (114 atoms, 6 k-points) and 2.3 min (152 atoms, 4 k-points) on 16 vCPUs (AMD EPYC).", "r²SCAN single point with band energies, 2 runs (38 atoms, bands at 1 k-point): 17 s (2×2×2 k-mesh) and 24 s (3×3×3 k-mesh) on 4 vCPUs (AMD EPYC).", "HSE06 single point (38 atoms, 2×2×2 k-mesh): 15 s on 16 vCPUs (AMD EPYC).", "HSE06 single point, 2 runs (4 k-points, cell with vacuum): 84 s (76 atoms) and 4.1 min (114 atoms) on 16 vCPUs (AMD EPYC).", "Together these used 17 vCPU-hours.", "These runs were for 3 cuts of its faces together."]}}